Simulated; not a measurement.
{"formula": "Li6O(PO4)Cl", "space_group": "F-43m", "property": "effective masses", "method": {"name": "r²SCAN without spin–orbit coupling or phonons, as the bare bands' conductivity masses, averaged over each edge's carriers at 300 K", "program": "The DFT code and BoltzTraP2 26.3.1", "known_error": "We have no test on bands as narrow as its holes', whose masses depend strongly on the functional, and whose real carriers often hop as small polarons, while in our tests the electrons' masses of 12 semiconductors were 8% off HSE06's."}, "notes": ["The distance to the next band is the least at one k-point, among the states within 0.1 eV of the edge.", "A density-of-states mass gives the effective density of states at 300 K, and can lie under the conductivity mass where a band isn't parabolic.", "Values are capped at 50 mₑ. A heavier mass is only rough, and the interpolation's noise can make it far too light.", "The remaining notes are on the crystal's structure and ground state.", "The gap in r²SCAN is typically 20 to 30% too narrow, by our tests."], "structure": {"cell": {"a": 8.207}, "sites": [["Li", "24f", 0.2334, 0, 0], ["P", "4c", 0.25, 0.25, 0.25], ["O", "4a", 0, 0, 0], ["O", "16e", 0.3586, 0.3586, 0.3586], ["Cl", "4d", 0.75, 0.75, 0.75]], "relaxed_in": "r²SCAN", "starting_structure": "a calculated one from the Materials Project"}, "values": {"electron_mass_mₑ": 0.59, "electron_density_of_states_mass_mₑ": 0.58, "effective_density_of_conduction_states_at_300_K_per_cm3": 1.1e+19, "conduction_bottom_at": "Γ", "distance_to_the_next_conduction_band_eV": 2.34, "hole_mass_mₑ": "over 50", "hole_density_of_states_mass_mₑ": 42, "effective_density_of_valence_states_at_300_K_per_cm3": 6.9e+21, "valence_top_at": "Γ", "distance_to_the_next_valence_band_eV": 0.0}, "ground_state": {"method": "r²SCAN", "program": "dft", "energy_above_hull_meV_per_atom": 5, "magnetic_order": "none"}, "notes_on_the_results": {"notes": ["Holes, whose edge lies at Γ: 56 mₑ in all directions. Their density-of-states mass, with all bands and valleys, is 42.2 mₑ. Three bands meet at the edge."]}, "run_times": {"this_property": ["r²SCAN single point with band energies, 3 runs (13 atoms, 4×4×4 k-mesh): from 7 s (bands at 20 k-points) to 12 s (bands at 65 k-points) on 4 vCPUs (AMD EPYC), summing to 29 s.", "r²SCAN single point with band energies, 2 runs (13 atoms, 4×4×4 k-mesh, bands at 320 k-points): 9 to 13 s each on 16 vCPUs (AMD EPYC).", "BoltzTraP2, band interpolation and Boltzmann transport (13 atoms, 4 bands, 85 irreducible k-points): 5 s on 4 vCPUs (AMD EPYC).", "Together these used 8.1 vCPU-minutes."]}}